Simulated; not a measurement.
{"formula": "Ba3Bi2(PO4)4", "space_group": "C2/c", "property": "elastic stiffness", "method": {"name": "r²SCAN, from the stresses under strains of about 1% with the atoms relaxed, at 0 K", "program": "dft", "known_error": "In our tests of r²SCAN on semiconductors and insulators without moments, the bulk modulus was typically 6% from the measured one (167 crystals), and the shear modulus 4%, mostly too high (57)."}, "notes": ["The constants are the independent ones, in Voigt's notation, with x along a and y in the plane of a and b.", "The first three moduli are a polycrystal's, as Hill's means of Reuss's and Voigt's bounds, and they give the sound speeds and the Debye temperature. The hydrostatic bulk modulus is a single crystal's, in the limit of zero pressure. The minimum conductivity is Cahill's estimate of what vibrations alone would carry in the same solid fully disordered, at high temperature, and isn't the crystal's.", "An elastically stable crystal can still have unstable vibrations.", "The values leave out spin–orbit coupling.", "The remaining notes are on the crystal's structure and ground state.", "With spin–orbit coupling a gap in r²SCAN is usually too narrow, so it needn't be nearer the real one than the gap without."], "caution": "The crystal's structure or ground state is in some doubt; see the notes after the results.", "values": {"bulk_modulus_GPa": 59.5, "shear_modulus_GPa": 26.6, "young_modulus_GPa": 69.4, "poisson_ratio": 0.31, "elastically_stable": true, "elastic_constants_GPa": {"C11": 75.8, "C12": 42.6, "C13": 41.7, "C22": 121, "C23": 63.4, "C33": 80.6, "C44": 49.9, "C55": 27.5, "C66": 24.3, "C15": -12.9, "C25": -4.1, "C35": -8.1, "C46": -3.3}, "density_g_per_cm3": 5.43, "hydrostatic_bulk_modulus_GPa": 55.3, "bulk_modulus_bounds_GPa": [55.3, 63.7], "shear_modulus_bounds_GPa": [24.1, 29.0], "universal_anisotropy_index": 1.2, "bulk_over_shear_modulus": 2.24, "young_moduli_along_x_y_z_GPa": [49.8, 69.1, 41.0], "linear_compressibilities_along_x_y_z_per_TPa": [9.74, 1.43, 6.93], "longitudinal_sound_speed_km_per_s": 4.18, "transverse_sound_speed_km_per_s": 2.21, "mean_sound_speed_km_per_s": 2.47, "debye_temperature_K": 300, "minimum_lattice_thermal_conductivity_W_per_m_K": 0.79}, "structure": {"cell": {"a": 20.474, "b": 8.804, "c": 8.739, "beta": 109.99}, "sites": [["Ba", "4e", 0, 0.0548, 0.25], ["Ba", "8f", 0.2166, 0.0622, 0.7744], ["Bi", "8f", 0.0812, 0.4418, 0.6843], ["P", "8f", 0.1112, 0.2127, 0.9876], ["P", "8f", 0.1447, 0.3061, 0.4508], ["O", "8f", 0.0651, 0.319, 0.4031], ["O", "8f", 0.0737, 0.0889, 0.0467], ["O", "8f", 0.0795, 0.3736, -0.0034], ["O", "8f", 0.0949, 0.1934, 0.7987], ["O", "8f", 0.1695, 0.4263, 0.3517], ["O", "8f", 0.1733, 0.358, 0.6347], ["O", "8f", 0.1708, 0.1485, 0.4386], ["O", "8f", 0.1896, 0.2079, 0.0731]], "relaxed_in": "r²SCAN", "starting_structure": "a measured one from the Crystallography Open Database"}, "ground_state": {"method": "r²SCAN", "program": "dft", "energy_above_hull_meV_per_atom": 0, "magnetic_order": "none"}, "notes_on_the_results": {"notes": ["The remaining notes are on the crystal's structure and ground state.", "The ground state's band edges weren't searched for again with spin–orbit coupling, so its gap with that may be too wide.", "Without spin–orbit coupling, a wide gap in r²SCAN of an oxide of Bi is typically within about 10% of the measured edge of absorption."]}, "run_times": {"this_property": ["r²SCAN relaxation in a fixed cell for the elastic constants, 9 runs (50 atoms, 32 k-points): from 49 s (5 steps) to 2.9 min (7 steps) on 16 vCPUs (AMD EPYC), summing to 16 min."]}}